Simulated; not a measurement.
{"formula": "La2Ta2O7F2", "space_group": "C2/m", "property": "dielectric response", "method": {"name": "r²SCAN perturbation theory, at 0 K", "program": "dft", "known_error": "In our tests against measurements, in r²SCAN, electronic permittivities under 5, in transition metals' compounds, were typically 10% off (4 crystals), and static ones from 20 to 40 were 16% off (20, mostly measured at room temperature)."}, "notes": ["The indices and the reflectance, at normal incidence, hold well below the gap and above the vibrations, and the polarisability is by Clausius and Mossotti's relation. A single permittivity is a mean over directions, and the single index and the reflectance follow from the mean electronic permittivity. The principal indices are listed lowest first, and the birefringence is their spread.", "Tensors have x along a and y in the plane of a and b, and a Born tensor is that of the atom at its site's listed position, with a row for each direction of the field. An element's sites are numbered in the structure's order.", "The listed frequencies are harmonic, at Γ and transverse, with each degenerate set given once. Stability away from Γ wasn't calculated.", "The values leave out spin–orbit coupling.", "The remaining notes are on the crystal's structure and ground state.", "In a wide-gap oxide of Ti, V, Nb, Ta, Mo or W, the gap in r²SCAN is typically 0 to 15% below the measured edge of absorption, by our tests."], "values": {"static_permittivity": 27.5, "electronic_permittivity": 4.07, "ionic_permittivity": 23.4, "refractive_index": 2.02, "principal_refractive_indices": [1.958, 2.016, 2.075], "birefringence": 0.117, "reflectance_below_the_gap": 0.114, "electronic_polarisability_Å3_per_formula_unit": 22.4, "static_permittivity_tensor": [[17.9, 0, -2.0], [0, 48.5, 0], [-2.0, 0, 16.0]], "electronic_permittivity_tensor": [[4.04, 0, -0.07], [0, 4.31, 0], [-0.07, 0, 3.86]], "born_charges_e": [{"site": "La", "mean": 4.21, "tensor": [[4.4, 0, 0.05], [0, 4.22, 0], [0.15, 0, 4.0]]}, {"site": "Ta", "mean": 6.92, "tensor": [[6.22, 0, -0.53], [0, 8.08, 0], [-0.59, 0, 6.47]]}, {"site": "O1", "mean": -2.91, "tensor": [[-0.91, 0, 0.92], [0, -1.15, 0], [0.89, 0, -6.66]]}, {"site": "O2", "mean": -2.6, "tensor": [[-3.76, 0, 0.59], [0, -2.0, 0], [0.61, 0, -2.04]]}, {"site": "O3", "mean": -2.64, "tensor": [[-4.17, 0, -0.3], [0, -2.07, 0], [-0.43, 0, -1.67]]}, {"site": "O4", "mean": -2.98, "tensor": [[-1.34, 0, -0.15], [0, -6.11, 0], [-0.17, 0, -1.5]]}, {"site": "F", "mean": -1.46, "tensor": [[-0.9, 0, -0.13], [0, -1.55, 0], [-0.02, 0, -1.93]]}], "infrared_active_frequencies_cm-1": [91, 94, 153, 178, 191, 206, 218, 224, 244, 266, 319, 322, 391, 404, 508, 588, 654, 890], "permittivity_that_each_adds": [2.7, 0.23, 0.94, 10.7, 0.29, 0.71, 0.15, 2.56, 1.39, 0.54, 0.47, 0.04, 0.17, 0.59, 0.95, 0.61, 0.24, 0.14], "other_optical_frequencies_cm-1": [55, 113, 115, 138, 190, 221, 241, 268, 280, 288, 288, 308, 333, 357, 473, 568, 620, 715], "highest_polar_longitudinal_frequency_cm-1": 965}, "structure": {"cell": {"a": 15.532, "b": 3.915, "c": 6.719, "beta": 114.54}, "sites": [["La", "4i", 0.2991, 0, 0.3013], ["Ta", "4i", 0.0377, 0, 0.3073], ["O", "2a", 0, 0, 0], ["O", "4i", 0.0823, 0, 0.6634], ["O", "4i", 0.1757, 0, 0.4279], ["O", "4i", 0.4531, 0, 0.6588], ["F", "4i", 0.2884, 0, 0.9193]], "relaxed_in": "r²SCAN", "starting_structure": "a guess, made by putting other elements into another crystal's structure, and relaxing or resizing it with learned potentials"}, "ground_state": {"method": "r²SCAN", "program": "dft", "energy_above_hull_meV_per_atom": 0, "magnetic_order": "none"}, "notes_on_the_results": {"notes": ["Of the 23.4 that the ions add to the mean permittivity, 10.7 comes from the vibration at 178 cm⁻¹ (kinetic energy 83% O and 13% La), 2.70 from that at 91 cm⁻¹ (49% Ta and 42% La) and 2.56 from that at 224 cm⁻¹ (79% O and 11% F). The polar vibrations' mean frequency, weighted by what each adds and taken over inverse squares, is 165 cm⁻¹.", "The lowest optical vibration's kinetic energy is 93% Ta, and the highest one's 99% O.", "The structure's symmetry forbids piezoelectricity."]}, "run_times": {"this_property": ["r²SCAN DFPT Γ-point phonons, permittivity and Born charges with their ground state (13 atoms, 48 k-points, further k-points of its own for the field's response): 29 s on 16 vCPUs (AMD EPYC)."]}}